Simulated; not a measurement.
{"film": "TiSi2", "face": "C54-TiSi₂(131)", "precursor": "Ti(CH3CH(CH3)O)4", "co_reactants": ["Si3H8"], "about": "A calculated cycle of thermal atomic layer deposition (ALD), in growth on one face of the film itself, so it says nothing of nucleation on another material. Its values are calculated, and use a measurement only where they say so. The precursor and the process may never have been tried, and volatility wasn't calculated. * marks an adsorbed species, (g) a gas and (s) a solid. Formulas show which atoms are joined, and no multiple bonds.", "caveat": "In rev-vdW-DF2's tests of this slab with Cl, CO and an adatom, a finer k-mesh than the energies' moved an energy of adsorption by up to 0.01 eV (0.8%), a wider cell (where the site was the same) by 0.008 eV (0.5%), and more held layers by 0.01 eV (0.7%), where the percentages are of those energies' mean size. By rev-vdW-DF2's static energies this ending would take up more Si even at the film's Si-poor limit, so a lone fragment here binds to a face that would probably be partly covered. The film is taken to be this form of the crystal, though it may grow in another, or be amorphous.", "series": ["Thermal ALD on C54-TiSi₂(131) with Si3H8, in which the metal's precursor changes", "Thermal ALD on C54-TiSi₂(131) from Ti(CH3CH(CH3)O)4, in which the co-reactant changes", "Thermal ALD from Ti(CH3CH(CH3)O)4 and Si3H8, in which the film or its face changes"], "conditions": "Ti(CH3CH(CH3)O)4 at 10 Pa for 2 s, then Si3H8 at 100 Pa for 10 s, each followed by 5 s in vacuum.", "method": {"slab": "The slab was cut from the crystal at rev-vdW-DF2's lattice (a = 4.805, b = 8.267, c = 8.541 Å), and is 7.5 Å thick, with its lowest 50% of atoms held and Si and Ti outermost. In rev-vdW-DF2 its surface energy is 10% above that of the lowest face that was tried, (111), at chemical potentials midway between those of the film's equilibria with its two neighbouring solids.", "dft": "Plane-wave PAW DFT in our DFT code. Each adsorbed fragment and each step was calculated alone on a slab about 11 to 14 Å wide. Learned potentials proposed poses and paths, and rev-vdW-DF2 gave the structures and the adsorbates' harmonic vibrations. r²SCAN+rVV10, optB88-vdW and RPBE are single points on those. optB88-vdW is close kin to rev-vdW-DF2, so their agreement shows little. RPBE has no dispersion, and can leave a molecule unbound on those structures, which acts as a false barrier to its landing, so its kinetics means little for bulky precursors.", "network": "The steps were listed by rule: the loss of each ligand, the scissions of small fragments, chosen transfers of H and of ligands, and the ways to volatile products. A step outside that list may be faster. A metal complex or silane that any of our cycles doses is taken only in the pose in which it lands, even where a step makes it on the face. Some have a form that is lower by 0.2 to about 2 eV, so such a step can be far too slow. A larger ligand breaks down only by the one or two routes that a rough search with the learned potential PET-MAD found easiest, and takes H in one order. That choice matters: for one Ru precursor, adding other cycles' carbon fragments cut the growth 7 to 600 times, and the precursor's own deposition thousands of times.", "rates": "Harmonic transition-state theory, on the adsorbates' own modes less a saddle's lowest, with those under 50 cm⁻¹ raised to that, and ideal gases with their full entropy. There's no tunnelling, and equivalent paths count once. Diffusion and a molecule's landing in its adsorbed state are assumed to have no barrier. An atom joins or leaves a solid, with no barrier, as a bare adatom. On a flat face a lone one usually lies well above the solid, so the last ligand may leave more easily at a real step or island. A metal atom can also do so with one of the face's O, as at a kink, and in a further run with one halogen. Either can give etching, which may or may not be real. Where DFT's layers of a compound film's own elements, or of Al or Zn, gather into islands, atoms also pass straight between those and the solids, which can speed etching as well as growth, though a step's values are a lone adatom's. Other atoms first have to leave theirs.", "simulation": "Our own mean-field rate equations, with 15 sites a nm² and nothing fitted to measurements, ran from the clean face for up to 100 cycles. Residues can go on building up for thousands, so even a growth that isn't marked as still changing may later fall, or stop. By-products never return, one with a metal, Si or B but no C or H leaves no faster than its vapour pressure in that functional allows (where it isn't also a reactant, and the calculated solids and 100 Pa of O2 can make it up; RPBE's is often many powers of ten above the others', and can give false etching), and the face keeps its structure. In a cycle, residues stay on top and block the face, and a solid that their chemical potentials favour is only noted. The precursor was also run by itself, on the steps that all its cycles on this face share, and once more with its metal's carbides, nitrides, oxides and phosphides free to grow and one atomic layer of the film within reach. Any carbon of its own can also become graphite, with no barrier, in a third such run, and in no other. In those three its own O, and its N except on a nitride, are crowded as its other fragments are. No other solid has a surface of its own, so the model can miss the growth of an oxide that ends a real window. The cycles ended sooner only where they repeated exactly, or were very slow to integrate. Any others are marked as still changing if their deposit varied by over 5% plus 0.005 atoms a nm² in the last 30, unless they swing. A swing's mean can depend on the time steps. The metal and each calculated compound of the film's two elements can grow, with no barrier to nucleation or to mixing, though a bare metal atom reaches a compound only through its pure solid, and one atomic layer of the earlier film can react in each cycle, or in the whole of a reactant's run by itself. Many windows rest on that depth. Si or B that nothing takes up stays adsorbed, so its dose limits itself by assumption. Bare foreign adatoms that are under 1e-20 a site name no solid, unless the face also holds islands of them, or bare carbon chains.", "crowding": "A fragment's binding weakens as in DFT's layers of it, or of one with the same two or more atoms other than H, and steeply beyond the densest, which a small cell can make too sharp for a large ligand. Any other, and NH3, is raised by the layer's spreading pressure times its van der Waals footprint, and if it's volatile by at most its binding. Any attraction in DFT's layers is left out, unless single atoms gather into islands. A gas with a calculated vapour pressure counts as volatile above 1e-4 Pa, a sharp switch that can itself start or stop the growth. Only this cycle's own layers lend their curves, so another cycle on this face may crowd the same fragment differently. A molecule that may lie on top of the layer takes almost no room, so one that evaporates slowly can pile up past a layer. A metal complex's saddle is raised as its reactants are, and any other by the mean of its two sides. There are no hydrogen bonds between unlike species, so NH3 and H2O are hindered too much. In 5678 of our rev-vdW-DF2 calculations of a fragment or a saddle in a layer of another, made after this rule was chosen, the mean rise was 0.52 eV, and 0.80 eV by this rule, whose mean error was 0.50 eV (77% of the rises' mean size). 40% of those layers were of O, CO, Cl or F, and 75% on pure metals. A full layer can jam, since a step's products need their whole size in it, which can give a false lack of growth. Growth can be very sensitive to those sizes: making one residue 7% smaller cut one cycle's a hundredfold, and giving fragments that differ only in H their own sizes, in place of one, moved some onsets by over 200 K, in several functionals alike. The model also assumes that H crowds only H, that bare metal atoms crowd only each other, that a co-reactant's own O, N, halogen, Si, B, Al or Zn species crowd only each other (but for O beside a halide or oxide precursor), and that all the rest crowd each other. In DFT's layers those groups do crowd each other. The assumption stands in for a real layer's defects and for reactions on top of it, so the groups' amounts can add up to more than a real face holds. One further run has a single group. Where a layer was calculated in two cells, and its lone fragment binds more strongly in the wider one than in the narrower, that gain is left out, as is any smaller repulsion."}, "checks_against_measurements": ["This model missed our pass mark against published processes (70% of each outcome right, and temperatures within 50 K, better than guessing their median and 75% in order). So did an earlier version, whose cases guided its changes. It ran at its own doses, on flat faces, and is fitted to no case, but wasn't built blind to any. Growth counted, self-limited or not, at any temperature that the paper tried, unless one foreign solid stayed favoured. The figures are rev-vdW-DF2's. Its new cases are too few for a pass. Of 6 processes that grew the metal, it grew it in 3, but all of those are just old cases with one more dose. In 6 that grew an oxide or a nitride, it grew no metal, but nothing else either. For 7 precursors, its temperatures of decomposition were a mean 219 K from the published ones (42% of the absolute temperature; +162 K with its sign), or 120 K (23%; +40 K) if their carbon can become graphite, against 85 K for guessing their median. Many of the published ones are only upper bounds, and one is disputed. On the old cases, which are no test of the changes, it grew the metal in 19 of the 24 that did (RPBE in 4, and rev-vdW-DF2 in 2 if every adsorbate crowds every other), and wrongly in 3 of the 11 that didn't. It was off by 78 K (16%; +58 K) in 18 lowest reported temperatures of growth, against 47 K for guessing, and by 267 K (50%; +255 K) in 8 of decomposition, or 126 K (24%; +37 K) with graphite, against 86 K. Temperatures outside 50 to 650 °C count as those ends, and without graphite 9 of the 15 precursors didn't decompose below 650 °C. Most of the processes that grew the metal burn the ligands of Ru, Rh or Ir, and none confirms the model's growth from a chloride, or of a silicide or an aluminide.", "The model also missed our pass mark on published processes for Co, Cu, Ni, Pt, W and four nitrides, with no silicide or aluminide among them. They were listed beforehand, but the model was then changed after runs on closely related cycles, and a few weren't calculated. In rev-vdW-DF2 it grew the metal in 13 of 15 that did (7 if every adsorbate crowds every other, and 4 in RPBE), though two of those were only a Cu precursor's own decomposition. The count stayed at 13 until more of nitrogen's steps were added, which made it 14, but that came after these results had been seen, so the gain is no test. It grew the metal in just 2 of 12 more that had been set aside as poorer tests. It grew a conducting nitride in 2 of 10 that did, and only from 450 °C. Of 28 that gave an oxide, another nitride or nothing, it wrongly grew the conductor in 11 (4 with that crowding), and nothing in 14. With O₂ or O₃ as the only co-reactant, all 12 processes of Co, Cu, Ni and W really gave oxides, but it gave the metal in 7. It was off by a mean 122 K (23% of the absolute temperature; +89 K with its sign) in 11 lowest reported temperatures of growth, most of all on the nitrides, against 79 K for guessing their median. In 11 temperatures of decomposition, many only bounds and none on Cu or Ni, it was off by 264 K (51%; +264 K), or 135 K (26%; +84 K) with graphite, against 66 K. Those figures count as 650 °C the 2 that didn't grow below that, and the 7 that didn't decompose (1 with graphite).", "Against the tabulated enthalpies of 26 whole reactions of 12 precursors (halides, carbonyls and RuO₄), for each molecule of precursor, the mean absolute error was 1.57 eV (47% of the mean size) in rev-vdW-DF2, 1.59 (47%) in r²SCAN+rVV10, 1.94 (57%) in optB88-vdW and 1.76 (52%) in RPBE. Every one was too far uphill in every method, so the methods' spread doesn't show this error. VASP repeated three of them in all but RPBE, and was a further 0.05 to 0.36 eV uphill (2% to 13% of the error). In rev-vdW-DF2, 93 differences between them of over 0.3 eV (5.1 on average) were 15% off, and 95% had the right sign. So rev-vdW-DF2 missed our pass mark (0.5 eV and 15%). For 3 that burn two precursors' ligands, the mean absolute error was 5.53 eV (8.9% of the mean size) in rev-vdW-DF2, 4.46 (7.1%) in r²SCAN+rVV10, 5.67 (9.1%) in optB88-vdW and 4.88 (7.8%) in RPBE. So rev-vdW-DF2 missed our pass mark (the same).", "Against 15 barriers of small molecules on Ru, Rh, Ir and NiAl, derived from measurements (three are those of functionals that match molecular beams, one of them RPBE), the mean absolute error was 0.41 eV (46% of the mean size) in rev-vdW-DF2, 0.50 (55%) in r²SCAN+rVV10, 0.35 (39%) in optB88-vdW and 0.16 (18%) in RPBE. On average rev-vdW-DF2 put the 7 from the gas 0.56 eV (77%) too low, the 5 splittings on the surface 0.29 eV (31%) too low and the 3 recombinations 0.28 eV (22%) too high. In rev-vdW-DF2, 29 differences between them of over 0.2 eV (0.87 on average) were 58% off, and 86% had the right sign. So rev-vdW-DF2 missed our pass mark (0.2 eV and 25%, with differences under 50% off and 85% right in sign). RPBE met it. Trends between faces are barely tested. No measured case had a halogen, a precursor or a large ligand, or was on Mo or a silicide.", "Against 9 binding energies of H, O and small molecules on Ru, Rh and Ir, derived from measurements, the mean absolute error was 0.33 eV (29% of the mean size) in rev-vdW-DF2, 0.49 (43%) in r²SCAN+rVV10, 0.33 (29%) in optB88-vdW and 0.29 (25%) in RPBE. In rev-vdW-DF2, all of them were too strong. RPBE's error is mostly that of NH₃ and two alkanes, which it binds too weakly or not at all. In rev-vdW-DF2, 7 differences between them of over 0.2 eV (0.61 on average) were 25% off, and 100% had the right sign. So rev-vdW-DF2 missed our pass mark (0.2 eV and 25%, with differences under 50% off and 85% right in sign). Trends between faces are barely tested. No measured case had a halogen, a precursor or a large ligand, or was on Mo or a compound."], "this_network": {"fragments": 73, "steps": {"with a saddle": 106, "with no saddle on their lowest proposed path": 3, "with an estimated top": 1}, "layers": 15}, "how_steps_are_given": "Each functional's list is the reaction energy and the barrier (electronic, in eV), and log10 of the rate constant per second at 200, 300 and 400 °C. All are for the bare face, and count from reactants that lie apart, so crowding changes them. A rate is the constant times each reactant's coverage, and a landing's is for one site at its dose's pressure. The bonds and the prefactor are rev-vdW-DF2's, and the prefactor goes with the electronic barrier at 300 °C. The lists of fastest steps rank only scissions, chosen transfers and desorption, and not additions or most other reverse steps, which may be faster.", "cycle": {"simulation": "rev-vdW-DF2's at 400 °C", "outcome": "no growth of TiSi2, with solid SiC favoured", "route": "A closed route for one unit of film, which doesn't run at any useful rate. It's pieced together from the commonest steps in any of that simulation's cycles, with a preference for taking up a co-reactant and for ordinary by-products.", "net": {"reaction": "Ti(CH3CH(CH3)O)4(g) + 2/3 Si3H8(g) → TiSi2(s) + 4 CH3C(CH3)O(g) + 14/3 H2(g)", "electronic energy, and free energy at 200, 300 and 400 °C with each gas at 1 bar, in eV": {"rev-vdW-DF2": [5.04, -0.38, -1.34, -2.3], "r²SCAN+rVV10": [5.69, 0.27, -0.69, -1.65], "optB88-vdW": [5.62, 0.2, -0.76, -1.72], "RPBE": [4.26, -1.16, -2.12, -3.09]}, "agreement": "The functionals agree on the sign at 300 °C, where they differ by up to 1.43 eV, or 116% of its mean size.", "by_other_methods": {"about": "Enthalpy at 298 K, partly from measurement. The gases and the solid's free atoms are in each method, in Gaussians, with rev-vdW-DF2's vibrations. The atoms condense by their elements' measured enthalpies of sublimation (CRC Handbook, 2000), and a compound forms from its elements in rev-vdW-DF2. It has no spin–orbit coupling, whose lowering of a heavy atom would put deposition further downhill. No rate or simulation uses it. Against the tabulated enthalpies of 12 reductions of gaseous halides and oxides by H₂, the mean absolute error was 0.46 eV (20% of the mean size) in ωB97M-V, 0.55 (23%) in ωB97M(2) and 0.35 (15%) in CCSD(T). So ωB97M-V missed our pass mark (0.5 eV and 15%). On the 26 reactions by which the slabs' methods were checked, the mean absolute error was 0.72 eV (21% of the mean size) in ωB97M-V, 0.85 (25%) in ωB97M(2) and 0.32 (9.4%) in CCSD(T). On the 3 that burn ligands, the mean absolute error was 1.68 eV (2.7% of the mean size) in ωB97M-V, 1.68 (2.7%) in ωB97M(2) and 0.32 (2.1%) in CCSD(T) (on the 1 that gave a value). No scored case had Rh or Ir.", "enthalpy_at_25_°C_eV": {"ωB97M-V": 3.81, "ωB97M(2)": 4.15}}}, "doses": [{"dose": "Ti(CH3CH(CH3)O)4", "sum": "Ti(CH3CH(CH3)O)4(g) + 2 Si* → TiSi2(s) + 4 CH3C(CH3)O(g) + 2 H2(g)", "steps": [{"step": "Ti(CH3CH(CH3)O)4(g) → Ti(CH3CH(CH3)O)4*", "rev-vdW-DF2": [-3.74, 0.0, 3.7, 3.6, 3.6], "r²SCAN+rVV10": [-4.0, 0.0, 3.7, 3.6, 3.6], "optB88-vdW": [-4.01, 0.0, 3.7, 3.6, 3.6], "RPBE": [-1.05, 0.0, 3.7, 3.6, 2.7]}, {"step": "Ti(CH3CH(CH3)O)4* → Ti(CH3CH(CH3)O)3* + CH3CH(CH3)O*", "rev-vdW-DF2": [-1.42, 0.15, 11.1, 11.4, 11.6], "r²SCAN+rVV10": [-1.41, 0.21, 10.5, 10.9, 11.2], "optB88-vdW": [-1.36, 0.17, 11.0, 11.3, 11.5], "RPBE": [-1.82, 0.02, 12.5, 12.5, 12.6], "bonds_at_the_saddle": "Ti–O 2.78 Å", "log10_prefactor": 12.8}, {"step": "Ti(CH3CH(CH3)O)3* → Ti(CH3CH(CH3)O)2* + CH3CH(CH3)O*", "rev-vdW-DF2": [0.25, 1.35, -1.8, 0.7, 2.5], "r²SCAN+rVV10": [0.28, 1.45, -2.8, -0.1, 1.8], "optB88-vdW": [0.28, 1.35, -1.8, 0.7, 2.5], "RPBE": [0.24, 1.44, -2.7, -0.1, 1.8], "bonds_at_the_saddle": "Ti–O 2.70 Å", "log10_prefactor": 12.6}, {"step": "Ti(CH3CH(CH3)O)2* → Ti(CH3CH(CH3)O)(CH3C(CH3)O)* + H*", "rev-vdW-DF2": [0.41, 0.91, 4.2, 5.6, 6.6], "r²SCAN+rVV10": [0.45, 0.96, 3.7, 5.2, 6.3], "optB88-vdW": [0.43, 0.99, 3.4, 4.9, 6.0], "RPBE": [0.55, 1.11, 2.1, 3.9, 5.2], "bonds_at_the_saddle": "C–H 1.65 Å", "log10_prefactor": 13.6}, {"step": "Ti(CH3CH(CH3)O)(CH3C(CH3)O)* → Ti(CH3CH(CH3)O)* + CH3C(CH3)O*", "rev-vdW-DF2": [1.02, 1.92, -6.4, -2.8, -0.3], "r²SCAN+rVV10": [1.15, 2.02, -7.6, -3.8, -1.1], "optB88-vdW": [1.05, 1.87, -5.9, -2.4, 0.0], "RPBE": [1.08, 1.78, -5.0, -1.6, 0.7], "bonds_at_the_saddle": "Ti–O 3.25 Å", "log10_prefactor": 14.0}, {"step": "Ti(CH3CH(CH3)O)* → Ti* + CH3CH(CH3)O*", "rev-vdW-DF2": [0.6, 0.69, 5.5, 6.8, 7.8], "r²SCAN+rVV10": [0.67, 0.76, 4.9, 6.3, 7.3], "optB88-vdW": [0.58, 0.67, 5.8, 7.1, 7.9], "RPBE": [0.51, 0.57, 6.8, 7.9, 8.6], "bonds_at_the_saddle": "Ti–O 3.16 Å", "log10_prefactor": 12.9}, {"step": "CH3CH(CH3)O* → CH3C(CH3)O* + H*", "times": "3", "rev-vdW-DF2": [0.44, 1.1, 2.9, 4.7, 5.9], "r²SCAN+rVV10": [0.49, 1.12, 2.7, 4.5, 5.8], "optB88-vdW": [0.48, 1.14, 2.5, 4.3, 5.6], "RPBE": [0.81, 1.25, 1.3, 3.4, 4.8], "bonds_at_the_saddle": "C–H 1.90 Å", "log10_prefactor": 14.3}, {"step": "CH3C(CH3)O* → CH3C(CH3)O(g)", "times": "4", "rev-vdW-DF2": [2.02, 2.02, -2.3, 1.3, 3.8], "r²SCAN+rVV10": [2.11, 2.11, -3.2, 0.6, 3.2], "optB88-vdW": [2.1, 2.1, -3.1, 0.6, 3.2], "RPBE": [0.98, 0.98, 8.8, 10.5, 11.6], "log10_prefactor": 19.1}, {"step": "2 H* → H2*", "times": "2", "rev-vdW-DF2": [0.09, 0.53, 7.7, 8.7, 9.4], "r²SCAN+rVV10": [0.08, 0.51, 8.0, 8.9, 9.5], "optB88-vdW": [0.07, 0.58, 7.2, 8.2, 9.0], "RPBE": [0.02, 0.5, 8.0, 8.9, 9.6], "bonds_at_the_saddle": "H–H 1.12 Å", "log10_prefactor": 13.3}, {"step": "H2* → H2(g)", "times": "2", "rev-vdW-DF2": [0.39, 0.39, 10.4, 10.9, 11.3], "r²SCAN+rVV10": [0.43, 0.43, 9.9, 10.5, 11.0], "optB88-vdW": [0.38, 0.38, 10.4, 11.0, 11.3], "RPBE": [0.17, 0.17, 12.7, 12.8, 12.9], "log10_prefactor": 14.3}, {"step": "Ti* → Ti(s)", "reaction_energy_eV": {"rev-vdW-DF2": -0.28, "r²SCAN+rVV10": -0.21, "optB88-vdW": -0.27, "RPBE": -0.27}}, {"step": "1/2 Ti(s) + Si* → 1/2 TiSi2(s)", "times": "2", "reaction_energy_eV": {"rev-vdW-DF2": -0.21, "r²SCAN+rVV10": -0.22, "optB88-vdW": -0.13, "RPBE": -0.18}}]}, {"dose": "Si3H8", "sum": "2/3 Si3H8(g) → 8/3 H2(g) + 2 Si*", "steps": [{"step": "Si3H8(g) → Si3H8*", "times": "2/3", "rev-vdW-DF2": [-2.23, 0.0, 4.9, 4.9, 4.8], "r²SCAN+rVV10": [-2.44, 0.0, 4.9, 4.9, 4.8], "optB88-vdW": [-1.89, 0.0, 4.9, 4.9, 4.8], "RPBE": [-0.68, 0.0, 4.9, 4.2, 3.4]}, {"step": "Si3H8* → SiH3SiH2SiH2* + H*", "times": "2/3", "rev-vdW-DF2": [-0.61, 0.12, 13.0, 13.1, 13.1], "r²SCAN+rVV10": [-0.5, 0.28, 11.3, 11.7, 12.0], "optB88-vdW": [-0.65, 0.09, 13.0, 13.1, 13.1], "RPBE": [-0.66, 0.11, 13.0, 13.1, 13.1], "bonds_at_the_saddle": "Si–H 1.93 Å", "log10_prefactor": 14.1}, {"step": "SiH3SiH2SiH2* → SiH2SiH2* + SiH3*", "times": "2/3", "rev-vdW-DF2": [-0.6, 0.52, 7.5, 8.5, 9.1], "r²SCAN+rVV10": [-0.78, 0.61, 6.6, 7.7, 8.5], "optB88-vdW": [-0.6, 0.49, 7.9, 8.8, 9.4], "RPBE": [-0.66, 0.53, 7.4, 8.4, 9.1], "bonds_at_the_saddle": "Si–Si 2.75 Å", "log10_prefactor": 13.1}, {"step": "SiH2SiH2* → 2 SiH2*", "times": "2/3", "rev-vdW-DF2": [-0.94, 0.19, 10.8, 11.1, 11.3], "r²SCAN+rVV10": [-1.1, 0.22, 10.5, 10.9, 11.1], "optB88-vdW": [-0.88, 0.24, 10.2, 10.6, 10.9], "RPBE": [-0.9, 0.26, 10.0, 10.5, 10.8], "bonds_at_the_saddle": "Si–Si 2.76 Å", "log10_prefactor": 12.8}, {"step": "SiH3* → SiH2* + H*", "times": "2/3", "rev-vdW-DF2": [-0.07, 0.37, 9.9, 10.6, 11.0], "r²SCAN+rVV10": [-0.07, 0.4, 9.7, 10.3, 10.8], "optB88-vdW": [-0.06, 0.36, 10.0, 10.7, 11.1], "RPBE": [-0.03, 0.41, 9.5, 10.2, 10.7], "bonds_at_the_saddle": "Si–H 2.75 Å", "log10_prefactor": 13.8}, {"step": "SiH2* → SiH* + H*", "times": "2", "rev-vdW-DF2": [0.02, 0.31, 10.5, 11.0, 11.4], "r²SCAN+rVV10": [0.13, 0.35, 10.1, 10.7, 11.1], "optB88-vdW": [0.03, 0.34, 10.2, 10.7, 11.2], "RPBE": [0.09, 0.32, 10.4, 10.9, 11.3], "bonds_at_the_saddle": "Si–H 2.15 Å", "log10_prefactor": 13.7}, {"step": "SiH* → Si* + H*", "times": "2", "rev-vdW-DF2": [-0.06, 0.19, 11.5, 11.9, 12.1], "r²SCAN+rVV10": [-0.04, 0.22, 11.2, 11.6, 11.8], "optB88-vdW": [-0.04, 0.22, 11.2, 11.6, 11.8], "RPBE": [-0.04, 0.19, 11.6, 11.9, 12.1], "bonds_at_the_saddle": "Si–H 1.98 Å", "log10_prefactor": 13.5}, {"step": "2 H* → H2*", "times": "8/3", "values": "as above"}, {"step": "H2* → H2(g)", "times": "8/3", "values": "as above"}]}]}, "competing_reactions": {"fastest_steps_of_each_reactant_and_ligand": {"Ti(CH3CH(CH3)O)4*": [{"step": "Ti(CH3CH(CH3)O)4* → Ti(CH3CH(CH3)O)3* + CH3CH(CH3)O*", "values": "as above"}, {"step": "Ti(CH3CH(CH3)O)4* → Ti(CH3CH(CH3)O)3(CH3C(CH3)O)* + H*", "rev-vdW-DF2": [0.19, 1.24, 1.1, 3.1, 4.6], "r²SCAN+rVV10": [0.24, 1.29, 0.6, 2.8, 4.2], "optB88-vdW": [0.26, 1.32, 0.3, 2.5, 4.0], "RPBE": [0.86, 1.54, -2.1, 0.5, 2.3], "bonds_at_the_saddle": "C–H 1.80 Å", "log10_prefactor": 14.1}, {"step": "Ti(CH3CH(CH3)O)4* → Ti(CH3CH(CH2)O)(CH3CH(CH3)O)3* + H*", "rev-vdW-DF2": [0.16, 1.36, -0.8, 1.5, 3.1], "r²SCAN+rVV10": [0.14, 1.42, -1.4, 1.0, 2.6], "optB88-vdW": [0.27, 1.48, -2.0, 0.4, 2.2], "RPBE": [0.59, 1.8, -5.5, -2.4, -0.2], "bonds_at_the_saddle": "C–H 1.66 Å", "log10_prefactor": 13.4}, {"step": "Ti(CH3CH(CH3)O)4* → Ti(CH3CH(CH3)O)4(g)", "rev-vdW-DF2": [3.74, 3.74, -17.5, -10.8, -6.0], "r²SCAN+rVV10": [4.0, 4.0, -20.4, -13.1, -8.0], "optB88-vdW": [4.01, 4.01, -20.4, -13.1, -8.0], "RPBE": [1.05, 1.05, 11.0, 12.8, 13.1], "log10_prefactor": 22.1}], "Si3H8*": [{"step": "Si3H8* → SiH3SiH2SiH2* + H*", "values": "as above"}, {"step": "Si3H8* → SiH3SiHSiH3* + H*, with no saddle by assumption", "note": "Many starts of Si3H8* fell apart as they relaxed on the learned potential PET-MAD, so the simulation lets it split and rejoin with no saddle, beside any path that has one. DFT didn't test that.", "reaction_energy_eV": {"rev-vdW-DF2": -0.62, "r²SCAN+rVV10": -0.6, "optB88-vdW": -0.65, "RPBE": -0.61}}, {"step": "Si3H8* → SiH3SiHSiH3* + H*", "rev-vdW-DF2": [-0.62, 0.12, 12.1, 12.3, 12.5], "r²SCAN+rVV10": [-0.6, 0.14, 11.9, 12.1, 12.3], "optB88-vdW": [-0.65, 0.11, 12.2, 12.4, 12.6], "RPBE": [-0.61, 0.12, 12.1, 12.3, 12.5], "bonds_at_the_saddle": "Si–H 2.16 Å", "log10_prefactor": 13.4}, {"step": "Si3H8* → Si3H8(g)", "rev-vdW-DF2": [2.23, 2.23, -4.1, 0.1, 3.0], "r²SCAN+rVV10": [2.44, 2.44, -6.4, -1.8, 1.4], "optB88-vdW": [1.89, 1.89, -0.5, 3.1, 5.5], "RPBE": [0.68, 0.68, 12.4, 13.1, 13.1], "log10_prefactor": 19.7}], "CH3CH(CH3)O*": [{"step": "CH3CH(CH3)O* → CH3CHCH3* + O*", "rev-vdW-DF2": [-0.91, 1.04, 3.0, 4.7, 6.0], "r²SCAN+rVV10": [-1.08, 0.93, 4.1, 5.6, 6.7], "optB88-vdW": [-0.9, 1.03, 3.0, 4.8, 6.0], "RPBE": [-0.53, 1.34, -0.2, 2.1, 3.7], "bonds_at_the_saddle": "C–O 2.18 Å", "log10_prefactor": 13.9}, {"step": "CH3CH(CH3)O* → CH3C(CH3)O* + H*", "values": "as above"}, {"step": "CH3CH(CH3)O* → CH3CH(CH2)O* + H*", "rev-vdW-DF2": [0.16, 1.33, -0.4, 1.7, 3.2], "r²SCAN+rVV10": [0.14, 1.4, -1.2, 1.1, 2.7], "optB88-vdW": [0.26, 1.37, -0.8, 1.4, 2.9], "RPBE": [0.55, 1.69, -4.2, -1.4, 0.5], "bonds_at_the_saddle": "C–H 1.72 Å", "log10_prefactor": 13.4}]}, "the_precursor_alone": {"about": "One dose and purge of the precursor on the clean face at 400 °C, in rev-vdW-DF2's simulation.", "gases_given_off_less_taken_up_per_nm2": {"H2(g)": 16, "CH3C(CH3)O(g)": 4.0, "Ti(CH3CH(CH3)O)4(g)": -2.1, "CH3CHCH2(g)": 0.49, "C2H2(g)": 0.045}, "left_on_each_nm2": {"C2*": 5.7, "O*": 4.3, "Si*": 2.9}, "one_of_its_routes": "TiSi2(s) + Ti(CH3CH(CH3)O)4(g) → 2 TiSi(s) + 2 CH3C(CH3)O(g) + 8 H2(g) + 3 C2* + 2 O*", "steps": [{"step": "Ti(CH3CH(CH3)O)4(g) → Ti(CH3CH(CH3)O)4*", "values": "as above"}, {"step": "Ti(CH3CH(CH3)O)4* → Ti(CH3CH(CH3)O)3* + CH3CH(CH3)O*", "values": "as above"}, {"step": "Ti(CH3CH(CH3)O)3* → Ti(CH3CH(CH3)O)2* + CH3CH(CH3)O*", "values": "as above"}, {"step": "Ti(CH3CH(CH3)O)2* → Ti(CH3CH(CH2)O)(CH3CH(CH3)O)* + H*", "rev-vdW-DF2": [0.29, 0.83, 4.9, 6.1, 7.0], "r²SCAN+rVV10": [0.32, 0.86, 4.5, 5.9, 6.8], "optB88-vdW": [0.33, 0.9, 4.1, 5.5, 6.5], "RPBE": [0.54, 0.93, 3.8, 5.3, 6.3], "bonds_at_the_saddle": "C–H 1.63 Å", "log10_prefactor": 13.4}, {"step": "Ti(CH3CH(CH2)O)(CH3CH(CH3)O)* → Ti(CH3CH(CH3)O)* + CH3CH(CH2)O*", "rev-vdW-DF2": [0.86, 1.61, -4.2, -1.2, 0.9], "r²SCAN+rVV10": [0.93, 1.76, -5.8, -2.5, -0.2], "optB88-vdW": [0.93, 1.58, -3.9, -1.0, 1.1], "RPBE": [0.84, 1.64, -4.6, -1.5, 0.6], "bonds_at_the_saddle": "Ti–O 3.86 Å", "log10_prefactor": 12.9}, {"step": "Ti(CH3CH(CH3)O)* → Ti(CH3CH(CH2)O)* + H*", "rev-vdW-DF2": [0.36, 0.6, 7.5, 8.4, 9.0], "r²SCAN+rVV10": [0.29, 0.62, 7.3, 8.2, 8.9], "optB88-vdW": [0.35, 0.64, 7.1, 8.0, 8.7], "RPBE": [0.39, 0.68, 6.6, 7.6, 8.3], "bonds_at_the_saddle": "C–H 1.49 Å", "log10_prefactor": 13.6}, {"step": "Ti(CH3CH(CH2)O)* → Ti* + CH3CH(CH2)O*", "rev-vdW-DF2": [0.4, 0.87, 2.7, 4.3, 5.5], "r²SCAN+rVV10": [0.52, 1.06, 0.7, 2.7, 4.1], "optB88-vdW": [0.49, 0.89, 2.5, 4.2, 5.4], "RPBE": [0.67, 0.99, 1.5, 3.3, 4.6], "bonds_at_the_saddle": "Ti–O 3.06 Å", "log10_prefactor": 12.0}, {"step": "CH3CH(CH2)O* → CH3CH(CH)O* + H*", "times": "2", "rev-vdW-DF2": [0.4, 0.92, 4.6, 6.1, 7.1], "r²SCAN+rVV10": [0.45, 0.99, 3.8, 5.4, 6.6], "optB88-vdW": [0.4, 0.96, 4.2, 5.7, 6.8], "RPBE": [0.51, 1.04, 3.3, 5.0, 6.2], "bonds_at_the_saddle": "C–H 1.76 Å", "log10_prefactor": 14.1}, {"step": "CH3CH(CH3)O* → CH3C(CH3)O* + H*", "times": "2", "values": "as above"}, {"step": "CH3CH(CH)O* → CH3CHCH* + O*", "times": "2", "rev-vdW-DF2": [-1.42, 0.68, 6.3, 7.6, 8.4], "r²SCAN+rVV10": [-1.52, 0.78, 5.2, 6.6, 7.7], "optB88-vdW": [-1.42, 0.64, 6.8, 7.9, 8.8], "RPBE": [-1.13, 0.69, 6.2, 7.4, 8.3], "bonds_at_the_saddle": "C–O 2.07 Å", "log10_prefactor": 13.5}, {"step": "CH3C(CH3)O* → CH3C(CH3)O(g)", "times": "2", "values": "as above"}, {"step": "CH3CHCH* → CH2CHCH* + H*", "times": "2", "rev-vdW-DF2": [0.1, 0.32, 10.4, 10.9, 11.2], "r²SCAN+rVV10": [0.14, 0.33, 10.3, 10.8, 11.1], "optB88-vdW": [0.08, 0.34, 10.2, 10.7, 11.0], "RPBE": [0.13, 0.37, 10.0, 10.5, 10.9], "bonds_at_the_saddle": "C–H 1.67 Å", "log10_prefactor": 13.7}, {"step": "CH2CHCH* → CHCHCH* + H*", "times": "2", "rev-vdW-DF2": [0.11, 0.68, 6.5, 7.5, 8.3], "r²SCAN+rVV10": [0.13, 0.68, 6.4, 7.5, 8.2], "optB88-vdW": [0.14, 0.75, 5.7, 6.9, 7.7], "RPBE": [0.28, 0.84, 4.7, 6.1, 7.0], "bonds_at_the_saddle": "C–H 1.44 Å", "log10_prefactor": 13.5}, {"step": "CHCHCH* → C2H2* + CH*", "times": "2", "rev-vdW-DF2": [0.02, 1.26, 0.6, 2.9, 4.5], "r²SCAN+rVV10": [-0.16, 1.32, 0.0, 2.3, 4.0], "optB88-vdW": [-0.07, 1.28, 0.5, 2.7, 4.3], "RPBE": [-0.02, 1.25, 0.8, 3.0, 4.5], "bonds_at_the_saddle": "C–C 1.92 Å", "log10_prefactor": 13.9}, {"step": "2 CH* → C2H2*", "rev-vdW-DF2": [0.04, 1.18, 0.7, 2.9, 4.4], "r²SCAN+rVV10": [0.25, 1.38, -1.4, 1.1, 2.9], "optB88-vdW": [0.15, 1.29, -0.4, 2.0, 3.6], "RPBE": [-0.13, 1.12, 1.4, 3.4, 4.9], "bonds_at_the_saddle": "C–C 2.20 Å", "log10_prefactor": 13.3}, {"step": "C2H2* → CHC* + H*", "times": "3", "rev-vdW-DF2": [0.58, 1.34, 1.3, 3.4, 5.0], "r²SCAN+rVV10": [0.66, 1.48, -0.3, 2.1, 3.9], "optB88-vdW": [0.64, 1.41, 0.5, 2.8, 4.5], "RPBE": [0.77, 1.52, -0.7, 1.8, 3.6], "bonds_at_the_saddle": "C–H 1.78 Å", "log10_prefactor": 15.2}, {"step": "CHC* → C2* + H*", "times": "3", "rev-vdW-DF2": [0.15, 0.93, 4.2, 5.8, 6.9], "r²SCAN+rVV10": [0.16, 0.99, 3.6, 5.3, 6.5], "optB88-vdW": [0.17, 0.98, 3.7, 5.3, 6.5], "RPBE": [0.21, 1.0, 3.5, 5.2, 6.4], "bonds_at_the_saddle": "C–H 1.62 Å", "log10_prefactor": 14.0}, {"step": "2 H* → H2*", "times": "8", "values": "as above"}, {"step": "H2* → H2(g)", "times": "8", "values": "as above"}, {"step": "Ti* → Ti(s)", "values": "as above"}, {"step": "TiSi2(s) → TiSi(s) + Si*", "times": "2", "reaction_energy_eV": {"rev-vdW-DF2": -0.51, "r²SCAN+rVV10": -0.6, "optB88-vdW": -0.61, "RPBE": -0.53}}, {"step": "1/2 Ti(s) + Si* → 1/2 TiSi2(s)", "times": "2", "values": "as above"}]}, "by_thermodynamics": {"about": "Each reactant's most favourable overall reaction by itself or with the film, whatever its rate, among the calculated solids and this network's gases, by rev-vdW-DF2's free energy at 300 °C.", "Ti(CH3CH(CH3)O)4": {"reaction": "13/3 TiSi2(s) + Ti(CH3CH(CH3)O)4(g) → 2 SiO2(s) + 20/3 SiC(s) + 16/3 TiC(s) + 14 H2(g)", "electronic energy, and free energy at 200, 300 and 400 °C with each gas at 1 bar, in eV": {"rev-vdW-DF2": [-6.44, -15.76, -17.06, -18.38], "r²SCAN+rVV10": [-7.43, -16.75, -18.05, -19.36], "optB88-vdW": [-8.14, -17.47, -18.76, -20.08], "RPBE": [-1.7, -11.02, -12.32, -13.64]}, "agreement": "The functionals agree on the sign at 300 °C, where they differ by up to 6.44 eV, or 39% of its mean size."}, "Si3H8": {"reaction": "Si3H8(g) → 3 Si(s) + 4 H2(g)", "electronic energy, and free energy at 200, 300 and 400 °C with each gas at 1 bar, in eV": {"rev-vdW-DF2": [-0.87, -2.29, -2.55, -2.82], "r²SCAN+rVV10": [-0.72, -2.15, -2.41, -2.68], "optB88-vdW": [-0.78, -2.2, -2.47, -2.74], "RPBE": [-0.21, -1.63, -1.89, -2.16]}, "agreement": "The functionals agree on the sign at 300 °C, where they differ by up to 0.66 eV, or 28% of its mean size."}}, "decomposition_in_the_gas": {"method": "Single points in Gaussian bases in our DFT code, on PBE0-D3(BJ) structures, for the single steps that a search with the learned potential OrbMol-v2 found likeliest. Saddles have transition-state theory's rates, and bonds that break without one a ceiling, from rejoining at every collision. The rates are for 10 Pa of the vapour in 100 Pa of N2, and are forward ones alone, so less is lost where the products rejoin. Surfaces, chains and routes of several steps aren't counted, and can be far faster. Against 5 measured rates of silanes' and aluminium alkyls' eliminations at high pressure, the rates were off by a mean factor of 18.1 in ωB97M-V, 19.8 in PBE0-D3(BJ) and 86.0 in r²SCAN-D4. As free-energy barriers, in ωB97M-V, 8 differences between them of over 0.2 eV (0.68 on average) were 29% off, and 100% had the right sign. So ωB97M-V missed our pass mark (tenfold, with differences under 50% off and 85% right in sign). No transition metal's rate was checked, nor the slowing at low pressure. These rates aren't in the simulation.", "Ti(CH3CH(CH3)O)4": {"fastest_at_400_°C": "Ti(CH3CH(CH3)O)4 → TiH(CH3CH(CH3)O)3 + CH3C(CH3)O", "log10 of the calculated channels' forward rate per second at 200, 300 and 400 °C": {"ωB97M-V": [-7.2, -3.5, -0.9], "PBE0-D3(BJ)": [-8.4, -4.5, -1.8], "r²SCAN-D4": [-7.6, -3.8, -1.2], "ωB97M(2)": [-7.8, -4.0, -1.3]}}, "Si3H8": {"fastest_at_400_°C": "Si3H8 → SiH3SiH + SiH4", "log10 of a ceiling on the calculated channels' forward rate per second at 200, 300 and 400 °C": {"ωB97M-V": [-6.4, -2.3, 0.6], "PBE0-D3(BJ)": [-8.8, -4.2, -1.2], "r²SCAN-D4": [-8.9, -4.2, -1.1], "ωB97M(2)": [-6.9, -2.7, 0.2], "CCSD(T)": [-7.0, -2.7, 0.2]}}}}, "simulated_growth": {"about": "Simulated every 25 °C. Growth is the metal's atoms a nm² in the last cycle, and counts from 0.15. It's unlimited, as in chemical vapour deposition, if it's over 30 or if a dose of the precursor by itself still deposits over a quarter as much after 200 to 1,900 s of it, on the shared steps, which lack any traps or routes that this cycle's add. That deposit may then still be changing, by tenfold or more. What one reactant deposits otherwise is named at about that share, and etching is a net loss of the metal. Such rates assume an endless supply of gas. Self-limited growth needn't be saturated, since the cycle may clear the residues that stop a reactant by itself. A window is where growth is self-limited, the metal's share of the deposit is within 9 at.% of the film's, the precursor doesn't go on depositing with its residues, and no foreign solid is named. One is named only if it's favoured at the end of every dose (in unlimited growth, of the precursor's), among the elements and the incomplete set of compounds, nearly all binary, that were calculated. The face also has to hold over one atom a nm² of each of its foreign elements, even if only in whole ligands, so a solid may be favoured within a window too. Of several, the one that gains most for each of its atoms is named, though another may be more stable. All four functionals put every checked deposition from a halide, a carbonyl or RuO4 too far uphill, by about half of its enthalpy's mean size, so a lack of growth, or etching, may be false even where they agree.", "doubt": "Any metal from the precursor by itself grows at this compound face's rates, though it would soon cover the face, so such growth may be false. The precursor's carbon has no sink in the model's main runs, so any that stays shuts the face, and limits the growth by assumption. A lack of deposition by the precursor alone, or a window's upper end, is therefore no sign that it's stable. In the other limit, if its carbon can also become graphite with no barrier, which may be too easy, the precursor alone first goes on depositing at 300 °C in rev-vdW-DF2. Only bare C atoms and chains become graphite, so any other fragments can jam the face, and delay that by over 100 K. Near or below the simulated amounts of Si*, DFT's layers rebuild the face or react, so their saturation is unsure, and a real face may go on reacting.", "rev-vdW-DF2": {"°C": [100, 150, 200, 250, 300, 350, 400], "Ti in a cycle": [0, 0, 0, 0, 0, 0, 0], "Si in a cycle": [0, 0, 0, 0.0076, 0, 0, 0], "Ti from the precursor alone, with no sink for its carbon": [0, 0, 0, 0.013, 0, 0, 0], "Ti from the precursor alone, if its residues can form solids, and its carbon graphite, with no barrier": [0, 0, 0, 0.02, 0.19, 0.025, 12], "still_changing_in_the_last_cycle": "250 and 475 to 550 °C", "C left in broken ligands by its first dose": [4.1, 4.2, 0.45, 4.7, 11, 11], "at_400_°C_where_the_cycles_give_no_growth": {"left_on_each_nm2": {"Si*": 14, "C2*": 6.0, "O*": 4.4}, "most_limiting_step": "C* + O* → CO*, in the dose and purge of Si3H8. Its barrier on the bare face is 2.01 eV. Made ten times faster both ways, it raises the growth a few cycles later from 0.00056 to 0.0042, the most of 4 tried that pile up no residue. Over the last 20 of 200 more cycles the mean growth is 0.0039 with that haste, and 0.00054 without."}}, "r²SCAN+rVV10": {"°C": [100, 150, 200, 250, 300, 350, 400], "Ti in a cycle": [0, 0, 0, 0, 0, 0, 0], "Si in a cycle": [0, 0, 0, 0, 0, 0, 0], "Ti from the precursor alone, with no sink for its carbon": [0, 0, 0, 0, 0.016, 0, 0], "Ti from the precursor alone, if its residues can form solids, and its carbon graphite, with no barrier": [0, 0, 0, 0, 0.026, 0.14, 0.03], "still_changing_in_the_last_cycle": "300 and 575 to 600 °C", "C left in broken ligands by its first dose": [4.2, 4.1, 3.5, 1.5, 5.8, 7.4, 11], "at_400_°C_where_the_cycles_give_no_growth": {"left_on_each_nm2": {"Si*": 14, "C2*": 5.8, "O*": 4.7}, "most_limiting_step": "C* + O* → CO*, in the dose and purge of Si3H8. Its barrier on the bare face is 2.32 eV. Made ten times faster both ways, it raises the growth a few cycles later from 3.5e-06 to 5.3e-06, the most of 3 tried that pile up no residue. Over the last 20 of 200 more cycles the mean growth is 3e-05 with that haste, and 3.1e-06 without."}}, "optB88-vdW": {"°C": [100, 150, 200, 250, 300, 350, 400], "Ti in a cycle": [0, 0, 0, 0, 0, 0, 0], "Si in a cycle": [0, 0, 0, 0, 0, 0, 0], "Ti from the precursor alone, with no sink for its carbon": [0, 0, 0, 0.02, 0, 0, 0], "Ti from the precursor alone, if its residues can form solids, and its carbon graphite, with no barrier": [0, 0, 0, 0.035, 0.65, 3.4, 21], "still_changing_in_the_last_cycle": "225 to 250 and 475 to 500 °C", "C left in broken ligands by its first dose": [4.2, 4.2, 0.44, 4.6, 9.1, 11, 12], "at_400_°C_where_the_cycles_give_no_growth": {"left_on_each_nm2": {"Si*": 14, "C2*": 5.8, "O*": 4.6}, "most_limiting_step": "C* + O* → CO*, in the dose and purge of Si3H8. Its barrier on the bare face is 2.08 eV. Made ten times faster both ways, it raises the growth a few cycles later from 0.0012 to 0.012, the most of 36 tried that pile up no residue. Over the last 20 of 200 more cycles the mean growth is 0.0081 with that haste, and 0.0012 without."}}, "RPBE": {"°C": [100, 150, 200, 250, 300, 350, 400], "Ti in a cycle": [0, 0, 0.051, 0.12, 0, 0, 0], "Si in a cycle": [0, 0, 0.1, 0.23, 0, 0, 0], "Ti from the precursor alone, with no sink for its carbon": [0, 0, 0.017, 0, 0, 0, 0], "the same if its residues can form solids": [0, 0, 0.017, 0.0052, 0.45, 3.7], "Ti from the precursor alone, if its residues can form solids, and its carbon graphite, with no barrier": [0, 0, 0.017, 0.46, 2.9, 13, 45], "still_changing_in_the_last_cycle": "225 to 275 and 500 to 550 °C", "earlier_cycles_that_did_grow_where_the_last_doesn't,_if_ten_or_more": {"250 °C": 90, "275 °C": 42, "300 °C": 25, "325 °C": 13}, "C left in broken ligands by its first dose": [0, 0, 0.019, 0.037, 0.13, 1.0, 1.6], "at_200_°C_where_the_cycles_give_no_growth": {"left_on_each_nm2": {"Si*": 14, "Ti(CH3CH(CH3)O)3*": 1.3, "O*": 0.096}, "most_limiting_step": "Ti(CH3CH(CH3)O)3* → Ti(CH3CH(CH3)O)2* + CH3CH(CH3)O*, in the dose and purge of Si3H8. Its barrier on the bare face is 1.44 eV. Made ten times faster both ways, it raises the growth a few cycles later from 0.051 to 0.42, the most of 16 tried that pile up no residue. Over the last 20 of 200 more cycles the mean growth is 0.23 with that haste, and 0.047 without."}}, "rev-vdW-DF2, if every adsorbate crowds every other": {"50 to 75 °C": "no growth of TiSi2", "100 to 250 °C": "no growth of TiSi2, with solid SiC favoured", "275 to 575 °C": "no growth of TiSi2, with solid SiO2 favoured", "600 to 625 °C": "no growth of TiSi2", "650 °C": "no growth of TiSi2, with solid C favoured"}}, "one_simulated_cycle": {"about": "Cycle 100 of rev-vdW-DF2's simulation at 400 °C, on each nm². Only the largest amounts are given.", "doses": [{"dose": "Ti(CH3CH(CH3)O)4", "gases_given_off_less_taken_up": {}, "left_after_its_purge": {"Si*": 14, "C2*": 6.0, "O*": 4.4}, "change_in_solids": {}}, {"dose": "Si3H8", "gases_given_off_less_taken_up": {}, "left_after_its_purge": {"Si*": 14, "C2*": 6.0, "O*": 4.4}, "change_in_solids": {}}]}, "simulated_window_up_to_400_°C": {"rev-vdW-DF2": "none", "r²SCAN+rVV10": "none", "optB88-vdW": "none", "RPBE": "none", "agreement": "No functional has one.", "rev-vdW-DF2, if every adsorbate crowds every other": "none", "self-limited growth, without the window's other conditions": {"rev-vdW-DF2": "none", "r²SCAN+rVV10": "none", "optB88-vdW": "none", "RPBE": "225 °C"}}}